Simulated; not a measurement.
{"formula": "Ga8BiAs7", "space_group": "F-43m", "property": "electric field gradients and quadrupole couplings", "method": {"name": "r²SCAN", "program": "dft", "known_error": "In our tests on 74 crystals, 83 quadrupole couplings of various elements lay typically 10% from the measured ones, and within 25% four times in five, though small ones can be far off."}, "notes": ["The gradients are for atoms at rest. Vzz is the tensor's principal value of largest size. A coupling is the size of eQVzz/h, for the isotope's tabulated quadrupole moment Q (Stone, IAEA, INDC(NDS)-0833, 2021). A site's number counts its element's sites in the structure's order.", "Spin–orbit coupling is left out, which can move the gradients at and beside Bi. In our tests it moved some heavy elements' by next to nothing, and Bi's in Bi₂Se₃ by over half.", "The remaining notes are on the crystal's structure and ground state.", "Without spin–orbit coupling, the gap in r²SCAN of a compound of Pb, Bi or Po can be far wider than the real one, as it is in PbTe and Bi₂Te₃.", "With spin–orbit coupling a gap in r²SCAN is usually too narrow, so it needn't be nearer the real one than the gap without."], "caution": "Some of these results are doubtful; see the notes after them.", "values": {"sites": {"Ga1": {"Vzz_1e21_V_per_m2": -0.166, "asymmetry": 0.0, "isotope": "69Ga", "quadrupole_coupling_size_MHz": 0.687, "highest_NQR_line_MHz": 0.343}, "Ga2": {"Vzz_1e21_V_per_m2": -0.25, "asymmetry": 0.0, "isotope": "69Ga", "quadrupole_coupling_size_MHz": 1.04, "highest_NQR_line_MHz": 0.518}, "Bi": {"Vzz_1e21_V_per_m2": 0.0}, "As1": {"Vzz_1e21_V_per_m2": 0.0}, "As2": {"Vzz_1e21_V_per_m2": -3.11, "asymmetry": 0.1, "Vzz_axis": "along ⟨110⟩", "isotope": "75As", "quadrupole_coupling_size_MHz": 23.4, "highest_NQR_line_MHz": 11.7}}}, "structure": {"cell": {"a": 11.507}, "sites": [["Ga", "16e", 0.1312, 0.1312, 0.1312], ["Ga", "16e", 0.6246, 0.6246, 0.6246], ["Bi", "4a", 0, 0, 0], ["As", "4b", 0.5, 0.5, 0.5], ["As", "24g", 0.0001, 0.25, 0.25]], "relaxed_in": "r²SCAN", "starting_structure": "an ordered model of a disordered alloy, made by putting other elements into a structure from the Materials Project or the Crystallography Open Database and relaxing it with the learned potential PET-OMat"}, "ground_state": {"method": "r²SCAN", "program": "dft", "energy_above_hull_meV_per_atom": 37, "magnetic_order": "none"}, "notes_on_the_results": {"notes": ["By Löwdin's projections, As2's p orbital along the axis of Vzz holds 1.22 electrons, and the two across it 1.20 each on average. These counts move charge from anions to cations, so they compare only between sites with like neighbours, and to about 0.03 electron. In our tests an imbalance of under 0.2 electron followed the gradient poorly."]}, "run_times": {"this_property": ["r²SCAN single point with electric field gradients (16 atoms, 5×5×5 k-mesh): 22 s on 4 vCPUs (Intel Xeon).", "r²SCAN single point (16 atoms, 5×5×5 k-mesh): 23 s on 4 vCPUs (AMD EPYC).", "Together these used 3.0 vCPU-minutes."]}}